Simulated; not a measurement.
{"formula": "Sr3Mn2O7", "space_group": "I4/mmm", "property": "lattice thermal conductivity", "of": {"temperature_K": 300}, "method": {"name": "the phonons' Boltzmann equation with three-phonon, four-phonon and isotope scattering but none by spins, and wave-like tunnelling between branches, on forces from r²SCAN+U", "program": "The DFT code, phono3py 4.13 and FourPhonon 1.3, with our own scripts for the force constants", "known_error": "In our test of r²SCAN near 300 K on 44 crystals that are bonded in three dimensions, it lay typically 13% above single crystals' measured values and 50% above polycrystals', and one in ten was off by a factor of 2. None of those was a metal or a magnet, or held hydrogen."}, "notes": ["The crystal is taken as perfectly ordered, and any mixing of its elements on one kind of site, as in a solid solution, would usually lower the conductivity, and greatly if their masses differ widely.", "The conductivity is a mean over directions, for the perfect lattice as it is at 0 K, whether or not that survives to this temperature.", "The force constants were fitted to the forces in 40 randomly displaced supercells, with Born charges found by perturbation theory with PBEsol+U, on the crystal as relaxed in that, with a U of 3.9 eV on Mn.", "The strongest bonds set the cubic forces' share, which says little of a loosely held atom.", "The carriers' medians are weighted by the heat that each mode carries, and that of the free path needn't be the product of the other two. These medians follow whichever modes still carry the heat, so more scattering can raise them.", "The carriers' speed along a direction is only its part that way, and the figures that name no direction are of the mean.", "Branches are counted from the lowest at each wavevector.", "The phonons' mesh has 726 wavevectors, and a listed mode's share of the heat is that of all its equivalent wavevectors together. The modes nearest Γ also stand for the longer waves that the mesh misses, so their shares, and those of the lowest frequencies, depend on the mesh.", "Tunnelling between branches is in the conductivity, and is left out of the shares of the heat and of the medians.", "The grains' walls are taken to scatter every phonon. The values by axis within one grain have the bulk crystal's tunnelling.", "An element's sites are numbered in the order in which the structure lists them.", "The heat capacity and the diffusivity too are the vibrations' alone.", "Wavevectors q are in the reciprocal axes of the conventional cell.", "The remaining notes are on the crystal's structure and ground state.", "In our tests on oxides, the gap in r²SCAN with a U missed measured ones by 0.5 eV on average, and was about as often too wide as too narrow.", "r²SCAN+U can choose the wrong magnetic order, or give one to a crystal that really has none."], "structure": {"cell": {"a": 3.796, "c": 20.078}, "sites": [["Sr", "2a", 0, 0, 0], ["Sr", "4e", 0, 0, 0.1835], ["Mn", "4e", 0, 0, 0.4035], ["O", "2b", 0, 0, 0.5], ["O", "4e", 0, 0, 0.3086], ["O", "8g", 0, 0.5, 0.0957]], "relaxed_in": "r²SCAN+U (U = 1.7 eV on Mn)", "starting_structure": "a calculated one from the Materials Project"}, "values": {"conductivity_W_per_m_K": 8.4, "conductivity_by_axis_W_per_m_K": {"a": 10, "b": 10, "c": 5.0}, "isotopically_pure_conductivity_W_per_m_K": 8.4, "conductivity_in_100_nm_grains_W_per_m_K": 5.7, "conductivity_by_axis_within_one_100_nm_grain_W_per_m_K": {"a": 7.2, "b": 7.2, "c": 2.8}, "frequency_below_which_heat_is_carried_in_100_nm_grains_cm-1": {"50%": 115, "90%": 376}, "percent_of_heat_by_the_lowest_three_branches_in_100_nm_grains": 49, "lattice_thermal_diffusivity_mm2_per_s": 3.0, "isochoric_heat_capacity_MJ_per_m3_K": 2.76, "heat_carriers": {"median_free_path_nm": 32, "median_speed_km_per_s": 3.7, "median_lifetime_ps": 8.8, "percent_of_heat_capacity_that_carries_half_the_heat": 0.85}, "heat_carriers_along_the_best_direction": {"median_speed_km_per_s": 2.7, "median_lifetime_ps": 6.9, "percent_of_heat_capacity_that_carries_half_the_heat": 0.81}, "heat_carriers_along_the_worst_direction": {"median_speed_km_per_s": 3.1, "median_lifetime_ps": 22, "percent_of_heat_capacity_that_carries_half_the_heat": 0.13}, "frequency_below_which_heat_is_carried_cm-1": {"50%": 83, "90%": 344}, "percent_of_heat_by_frequency_cm-1": {"0 to 50": 21, "50 to 100": 37, "100 to 150": 15, "150 to 200": 4, "200 to 250": 7, "250 to 300": 3, "300 to 350": 2, "350 to 400": 5, "over 400": 5}, "percent_of_heat_by_branch": {"1": 20, "2": 22, "3": 22, "4": 3, "5": 4, "6": 1, "7 to 36": 29}, "modes_that_carry_the_most_heat": [{"branch": 3, "at": "q = (1/11, 0, 1/3)", "equivalent_wavevectors": 8, "frequency_cm-1": 66, "speed_km_per_s": 6.5, "lifetime_ps": 26, "percent_of_heat": 7.1}, {"branch": 3, "at": "q = (1/11, 0, 0)", "equivalent_wavevectors": 4, "frequency_cm-1": 56, "speed_km_per_s": 6.8, "lifetime_ps": 23, "percent_of_heat": 4.6}, {"branch": 1, "at": "q = (1/11, 0, 0)", "equivalent_wavevectors": 4, "frequency_cm-1": 32, "speed_km_per_s": 4.0, "lifetime_ps": 50, "percent_of_heat": 3.4}, {"branch": 2, "at": "q = (1/11, 0, 1/3)", "equivalent_wavevectors": 8, "frequency_cm-1": 42, "speed_km_per_s": 4.2, "lifetime_ps": 29, "percent_of_heat": 3.3}, {"branch": 2, "at": "q = (1/11, 0, 0)", "equivalent_wavevectors": 4, "frequency_cm-1": 37, "speed_km_per_s": 4.4, "lifetime_ps": 32, "percent_of_heat": 2.7}, {"branch": 3, "at": "q = (1/11, 1/11, 1/3)", "equivalent_wavevectors": 8, "frequency_cm-1": 86, "speed_km_per_s": 6.1, "lifetime_ps": 12, "percent_of_heat": 2.6}, {"branch": 1, "at": "q = (0, 0, 1/3)", "equivalent_wavevectors": 2, "frequency_cm-1": 21, "speed_km_per_s": 3.7, "lifetime_ps": 120, "percent_of_heat": 2.0}, {"branch": 2, "at": "q = (0, 0, 1/3)", "equivalent_wavevectors": 2, "frequency_cm-1": 21, "speed_km_per_s": 3.7, "lifetime_ps": 120, "percent_of_heat": 2.0}], "heat_capacity_weighted_anharmonic_linewidth_percent_of_frequency": 2.1, "cubic_forces_at_classical_thermal_displacements_percent_of_harmonic": 14, "four_phonon_percent_of_heat_carrying_phonons_scattering": 7, "tunnelling_percent_of_conductivity": 5}, "ground_state": {"method": "r²SCAN+U", "program": "dft", "energy_above_hull_meV_per_atom": 13, "magnetic_order": "antiferromagnetic"}, "notes_on_the_results": {"notes": ["The forces are those of the antiferromagnetic state that was calculated, at 0 K. Its spins then have less symmetry than the crystal, so the fit averages the force constants over their domains, and misses the harmonic forces by 1.6%. Heat that the spins carry is left out, and so is their scattering of phonons. That scattering would lower the lattice's part, above all where the spins are disordered. In our test at 300 K, MnF₂, MnO and MnTe, and NiO and Fe₂O₃ with a U, came out at 0.7 to 1.4 times their measured conductivities, but Cr₂O₃ at 3.4 times.", "The conductivity would be 7% higher without four-phonon scattering, and 2% lower in the relaxation-time approximation.", "Our own correction for the longest sound waves, which phono3py's mesh samples poorly, gives 13% of the conductivity.", "Tunnelling isn't calculated again for the mean values without four-phonon scattering, with one isotope of each element and in grains, but is held at 0.44 W/(m K).", "By the fitted force constants, the lowest optical mode at Γ is 104 cm⁻¹, moving the atoms mostly perpendicular to c, with 70% of its kinetic energy on Sr (70% on Sr2), 16% on Mn and 14% on O (10% on O3); and the lowest mode of the waves that double the cell, at the zone-boundary point q = (0, 0, 1), is 51 cm⁻¹, moving the atoms mostly perpendicular to c, with 53% of its kinetic energy on Sr (28% on Sr1 and 24% on Sr2), 24% on Mn and 23% on O (14% on O3).", "A separate calculation of its harmonic spectrum, by frozen waves, found no imaginary mode at its own wavevectors."]}, "run_times": {"this_property": ["Drawing of randomly displaced supercells: 1 s on 4 vCPUs (Intel Xeon).", "r²SCAN+U single point, 44 runs (spin-polarised): from 38 s (96 atoms, 6 k-points) to 2.2 min (120 atoms, 12 k-points) on 16 vCPUs, summing to 48 min.", "PBEsol+U single point (24 atoms, 36 k-points, spin-polarised): 13 s on 4 vCPUs (AMD EPYC).", "PBEsol+U single point, 2 runs (24 atoms, spin-polarised): 12 s (160 k-points) and 18 s (189 k-points) on 16 vCPUs (AMD EPYC).", "PBEsol+U relaxation (24 atoms, 72 k-points, spin-polarised, 5 steps): 13 s on 16 vCPUs (AMD EPYC).", "PBEsol+U single point with band energies, 2 runs (24 atoms, 189 k-points, spin-polarised): 18 s (bands at 8 k-points) and 29 s (bands at 100 k-points) on 16 vCPUs (AMD EPYC).", "PBEsol+U DFPT permittivity and Born charges with their ground state (24 atoms, 189 k-points, 720-point k-mesh for the field's response in a reduced basis, spin-polarised): 13 min on 32 vCPUs (AMD EPYC).", "phono3py and FourPhonon, phonon Boltzmann transport with three-phonon scattering and randomly sampled four-phonon processes, after a fit of force constants to given forces (12 atoms, 726 three-phonon q-points): 4.8 min on 16 vCPUs (AMD EPYC).", "Together these used 21 vCPU-hours."]}}